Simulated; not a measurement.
{"formula": "BaCaMg2Ni", "space_group": "P4/mmm", "property": "magnetic ground state among collinear orders", "method": {"name": "r²SCAN", "program": "dft", "known_error": "On metals of V to Ni other than oxides and halides in our tests, it told rightly whether a magnet has a net moment or is an antiferromagnet in 82 of 96, made strong magnets' net moments 14% too large on average, and gave moments to 13 of 22 that have no magnetic order. Its competing phases and elements may have used any of our builds. Put on one zero, their energies agreed within 0.13 meV per atom in nine of ten, but about one magnetic run in fifty ended in another state."}, "notes": ["The moments are spins alone, and a site's is that within a sphere whose radius is about 0.4 of its atom's shortest bond.", "The polarisation is averaged over about 0.1 eV.", "Moments that are too large can reverse the polarisation's sign, as they do in iron.", "In our tests r²SCAN made most magnetic metals' net moments too large, a few by over half. A weak moment can be several times too large, and even a large one may not be real."], "caution": "Some of these results are doubtful; see the notes after them.", "values": {"magnetic_order": "ferromagnetic", "kind_of_order_is_decided_in_this_method": true, "net_moment_μB_per_formula_unit": 0.74, "magnetisation_T": 0.059, "site_moments_μB": {"Ba": 0.17, "Ni": 0.18}, "spin_polarisation_at_fermi_level_percent": 11, "list_of_orders": [{"order": "parallel spins", "energy_meV_per_magnetic_atom": 0}, {"order": "no moments", "energy_meV_per_magnetic_atom": 26}]}, "structure": {"cell": {"a": 5.237, "c": 5.266}, "sites": [["Ba", "1a", 0, 0, 0], ["Ca", "1c", 0.5, 0.5, 0], ["Mg", "2e", 0, 0.5, 0.5], ["Ni", "1d", 0.5, 0.5, 0.5]], "relaxed_in": "r²SCAN", "starting_structure": "a calculated one from the Alexandria database"}, "ground_state": {"method": "r²SCAN", "program": "dft", "energy_above_hull_meV_per_atom": 89}, "notes_on_the_results": {"notes": ["By their coarse meshes of k-points, the list's energies can be several meV off.", "This is the lowest state found from eight collinear starts. The list's distances and energies, per Ni, are from rougher runs with fewer k-points, on the structure relaxed from parallel spins. With the two compared states relaxed and with the full k-points, the best other state lies 21 meV per Ni higher. Most of the moment lies outside the spheres of the atoms that count as magnetic, so these energies aren't couplings between those atoms' spins."]}}